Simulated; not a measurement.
{"formula": "AgCdInSe3", "space_group": "Cm", "property": "quasiparticle band gap", "method": {"name": "G₀W₀ from HSE06 with the DFT code's correction for the incomplete basis, without phonons or spin–orbit coupling, but for the values that name the coupling", "program": "The DFT code, with the basis correction from", "known_error": "In our tests on 27 compounds of Ag, G₀W₀ from HSE06 with the basis correction and the self-energy's diagonal alone missed 14 measured band gaps by 0.3 eV on average (by 11% in the median) and by 0.8 at worst, and was too wide in 13 and too narrow in 1. It lay from 0.01 eV above to 1.25 eV above the 13 measured optical gaps, which excitons can lower, and differed from them by 20% in the median. Spin–orbit coupling was included in 1 of those tests."}, "notes": ["For the gap with spin–orbit coupling, each band edge is moved as the coupling moves it in r²SCAN.", "Coordinates of k are in the reciprocal axes of the conventional cell."], "caution": "Some of these results are doubtful; see the notes after them.", "structure": {"cell": {"a": 14.222, "b": 4.262, "c": 6.125, "beta": 115.62}, "sites": [["Ag", "2a", 0, 0, 0], ["Cd", "2a", 0.3344, 0, 0.3319], ["In", "2a", 0.6626, 0, 0.6458], ["Se", "2a", 0.1652, 0, 0.9042], ["Se", "2a", 0.4988, 0, 0.2459], ["Se", "2a", 0.831, 0, 0.5826]], "relaxed_in": "r²SCAN+rVV10", "starting_structure": "a calculated one, made by putting other elements into a structure from the Materials Project or the Crystallography Open Database and relaxing it with the learned potential PET-OMat"}, "values": {"band_gap_eV": 1.17, "gap_type": "direct, or nearly so", "valence_top_at": "Γ", "conduction_bottom_at": "Γ", "least_direct_gap_eV": 1.17, "numerical_error_eV": 0.25, "quasiparticle_weight_at_valence_top": 0.78, "quasiparticle_weight_at_conduction_bottom": 0.81, "gap_between_the_same_states_in_HSE06_eV": 0.74, "gap_between_the_same_states_with_bare_exchange_eV": 6.0, "band_gap_with_spin_orbit_eV": 1.15, "least_direct_gap_with_spin_orbit_eV": 1.15}, "ground_state": {"method": "r²SCAN+rVV10", "program": "dft", "energy_above_hull_meV_per_atom": 14, "band_gap_eV": 0.18, "magnetic_order": "none"}, "notes_on_the_results": {"notes": ["Other k-points, in another valley or along a flat band, lie so near an edge in energy that whether the gap is direct is too close to tell. Taken at face value, the valence band is 0.02 eV lower at the zone-boundary point k = (1, 0, 0) than at Γ.", "On 288 k-points, with the screening and the empty bands cut off at 100 eV, G₀W₀'s gap is an unconverged 0.90 eV between the final edge states. Extrapolating the mesh, from 72 and 288 points, changes that by +0.02 eV. The DFT code's own correction for the incomplete basis, taken from two further runs on 72 k-points, one without it and one with it and with the program's own choice of bands and screening cutoff, changes it by +0.25 eV. The numerical error is about ±0.25 eV, mostly from the basis. The basis's share of that error isn't measured for this crystal, but is taken as 40% of the correction, and at least 0.25 eV.", "The compact d levels of Ag converge very slowly with the basis in GW, so where they form a band edge, the gap rests on the DFT code's correction for that basis, and may be off by a few tenths of an eV.", "Spin–orbit coupling changes r²SCAN's gap by under 0.02 eV.", "With the coupling, r²SCAN's least direct gap is 0.20 eV. Its bands are taken not to be inverted, since the states on the gap's two sides don't exchange their weights on the elements.", "As is usual, this G₀W₀ takes only the self-energy's diagonal, and linearises the quasiparticle equation. The weights Z are from the runs without the basis correction.", "The DFT code gives the quasiparticle levels and their correction for the basis, and our own scripts extrapolate them in k-points and interpolate them onto a denser mesh of k-points."]}, "run_times": {"this_property": ["G₀W₀@HSE06 quasiparticle energies with their ground state, 2 runs (6 atoms, 430 bands, 100 eV screening cutoff): 35 s (48 k-points) and 51 s (72 k-points) on 16 vCPUs (AMD EPYC).", "G₀W₀@HSE06 quasiparticle energies with their ground state (6 atoms, 288 k-points, 430 bands, 100 eV screening cutoff): 4.8 min on 60 vCPUs (Intel Xeon).", "r²SCAN+rVV10 single point with band energies, 2 runs (6 atoms, 135 k-points): 12 s (bands at 73 k-points) and 18 s (bands at 27 k-points) on 4 vCPUs.", "G₀W₀@HSE06 quasiparticle energies without the basis correction, with their ground state (6 atoms, 72 k-points, 430 bands, 100 eV screening cutoff): 3.1 min on 4 vCPUs (Intel Xeon).", "G₀W₀@HSE06 quasiparticle energies with the basis correction, with their ground state (6 atoms, 72 k-points, 275 bands, 100 eV screening cutoff): 3.0 min on 4 vCPUs (Intel Xeon).", "r²SCAN single point, 2 runs (6 atoms): 9 s (60 k-points) and 12 s (243 k-points) on 4 vCPUs.", "r²SCAN single point with band energies, 4 runs (6 atoms): from 10 s (135 k-points, bands at 5 k-points) to 32 s (135 k-points, bands at 205 k-points) on 4 vCPUs, summing to 82 s.", "r²SCAN+SOC single point with band energies, 2 runs (6 atoms, 120 k-points): 10 s (bands at 9 k-points) and 12 s (with a search for the band edges over many further k-points) on 16 vCPUs (AMD EPYC).", "Together these used 5.8 vCPU-hours."]}}